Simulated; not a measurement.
{"formula": "Au2Zn3Sn2", "space_group": "P6_3/mmc", "property": "Bader charges", "method": {"name": "r²SCAN, with Bader's analysis of the density", "program": "our DFT code", "known_error": "In our tests on over 100 crystals, our DFT code's and VASP's mean charges of an element differed by 0.01 e in the median, and by about 0.3 e at most, in perchlorates, where our DFT code's match a calculation with all the electrons."}, "notes": ["Sites are numbered by element in the order of the structure's list, and are given only where an element's atoms differ by 0.05 e or more.", "A Bader charge is not an oxidation state: in a salt it's usually smaller, and in an alloy it also counts how the atoms share the space.", "Our own script averages the atoms' charges, and gives any maximum of the density on a bond between two like atoms of a non-metal or metalloid to those atoms.", "Electrons between the atoms, as in an electride, count as an atom's unless the density has a maximum there.", "The values leave out spin–orbit coupling.", "The remaining notes are on the crystal's structure and ground state.", "r²SCAN puts grey tin, the reference for Sn, about 0.1 eV per atom too far below white tin, the metal (against the real difference in Mehl et al., arXiv:2010.07168). So a metal's formation energy can be about 0.1 eV too high for each Sn atom, as our fit to measured intermetallics also finds, with a wide scatter. That changes its energy above the hull only where elemental Sn is a competing phase."], "structure": {"cell": {"a": 4.491, "c": 15.841}, "sites": [["Au", "2a", 0, 0, 0], ["Au", "2c", "1/3", "2/3", 0.25], ["Zn", "2d", "1/3", "2/3", 0.75], ["Zn", "4e", 0, 0, 0.1695], ["Sn", "4f", "1/3", "2/3", 0.0725]], "relaxed_in": "r²SCAN", "starting_structure": "a calculated one, made by putting other elements into a structure from the Materials Project or the Crystallography Open Database and relaxing it with the learned potential PET-OMat"}, "values": {"mean_charges_e": {"Au": -1.04, "Zn": 0.35, "Sn": 0.52}, "charges_of_unlike_sites_e": {"Au1": -1.0, "Au2": -1.09}, "mean_basin_volumes_Å3": {"Au": 23.6, "Zn": 15.1, "Sn": 22.9}}, "ground_state": {"method": "r²SCAN", "program": "our DFT code", "energy_above_hull_meV_per_atom": 60, "magnetic_order": "none"}, "run_times": {"this_property": ["Our DFT code, r²SCAN single point with Bader charges (14 atoms, 484 k-points): 53 s on 4 vCPUs (Intel Xeon)."]}}